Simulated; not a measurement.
{"formula": "LaCuSnS3", "space_group": "P2_1/m", "property": "elastic stiffness", "method": {"name": "r²SCAN, from the stresses under strains of about 1% with the atoms relaxed, at 0 K", "program": "dft", "known_error": "In our tests of r²SCAN on semiconductors and insulators without moments, the bulk modulus was typically 6% from the measured one (167 crystals), and the shear modulus 4%, mostly too high (57)."}, "notes": ["The constants are the independent ones, in Voigt's notation, with x along a and y in the plane of a and b.", "The first three moduli are a polycrystal's, as Hill's means of Reuss's and Voigt's bounds, and they give the sound speeds and the Debye temperature. The hydrostatic bulk modulus is a single crystal's, in the limit of zero pressure. The minimum conductivity is Cahill's estimate of what vibrations alone would carry in the same solid fully disordered, at high temperature, and isn't the crystal's.", "An elastically stable crystal can still have unstable vibrations.", "The values leave out spin–orbit coupling.", "The remaining notes are on the crystal's structure and ground state.", "r²SCAN puts Cu's and Ag's filled d levels too high, so such a compound's gap is typically 0.6 to 1.1 eV too narrow, and can close."], "structure": {"cell": {"a": 8.588, "b": 3.905, "c": 8.591, "beta": 94}, "sites": [["La", "2e", 0.2141, 0.25, 0.1444], ["Cu", "2e", 0.5792, 0.25, 0.0881], ["Sn", "2e", 0.1758, 0.25, 0.6376], ["S", "2e", 0.533, 0.25, 0.8117], ["S", "2e", 0.8541, 0.25, 0.1165], ["S", "2e", 0.8744, 0.25, 0.6199]], "relaxed_in": "r²SCAN", "starting_structure": "a calculated one from the Alexandria database"}, "values": {"bulk_modulus_GPa": 48.7, "shear_modulus_GPa": 23.9, "young_modulus_GPa": 61.5, "poisson_ratio": 0.29, "elastically_stable": true, "elastic_constants_GPa": {"C11": 91.8, "C12": 23.5, "C13": 28.6, "C22": 117, "C23": 33.9, "C33": 66.7, "C44": 37.5, "C55": 10.0, "C66": 25.5, "C15": -3.6, "C25": -3.0, "C35": 1.5, "C46": -4.5}, "density_g_per_cm3": 4.82, "hydrostatic_bulk_modulus_GPa": 47.6, "bulk_modulus_bounds_GPa": [47.6, 49.7], "shear_modulus_bounds_GPa": [20.5, 27.2], "universal_anisotropy_index": 1.7, "bulk_over_shear_modulus": 2.04, "young_moduli_along_x_y_z_GPa": [77.2, 97.3, 50.4], "linear_compressibilities_along_x_y_z_per_TPa": [6.81, 4.42, 9.77], "longitudinal_sound_speed_km_per_s": 4.08, "transverse_sound_speed_km_per_s": 2.22, "mean_sound_speed_km_per_s": 2.48, "debye_temperature_K": 256, "minimum_lattice_thermal_conductivity_W_per_m_K": 0.57}, "ground_state": {"method": "r²SCAN", "program": "dft", "energy_above_hull_meV_per_atom": 76, "magnetic_order": "none"}, "run_times": {"this_property": ["r²SCAN relaxation in a fixed cell for the elastic constants, 9 runs (12 atoms, 72 k-points): from 6 s (4 steps) to 36 s (6 steps) on 16 vCPUs, summing to 2.8 min."]}}